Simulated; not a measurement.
{"formula": "ZnSn3Sb4", "space_group": "R3m", "property": "band gap", "method": {"name": "HSE06, without phonons or spin–orbit coupling, but for the values that name the coupling", "program": "dft", "known_error": "In our tests HSE06 closed several narrow gaps, of up to 0.3 eV, and an optical one of 0.75 eV. A zero can also be false where the real crystal has a lower symmetry."}, "structure": {"cell": {"a": 4.397, "c": 50.643}, "sites": [["Zn", "3a", 0, 0, 0], ["Sn", "3a", 0, 0, 0.2532], ["Sn", "3a", 0, 0, 0.5028], ["Sn", "3a", 0, 0, 0.7312], ["Sb", "3a", 0, 0, 0.1973], ["Sb", "3a", 0, 0, 0.4237], ["Sb", "3a", 0, 0, 0.6758], ["Sb", "3a", 0, 0, 0.9453]], "relaxed_in": "r²SCAN+rVV10", "starting_structure": "a calculated one from the Alexandria database"}, "values": {"band_gap_eV": 0.0, "band_gap_with_spin_orbit_eV": 0.0}, "ground_state": {"method": "r²SCAN+rVV10", "program": "dft", "energy_above_hull_meV_per_atom": 102, "band_gap_eV": 0.0, "band_gap_with_spin_orbit_eV": 0.0, "magnetic_order": "none"}, "notes_on_the_results": {"notes": ["The valence and conduction bands overlap, by at least 0.20 eV.", "When HSE06 is made self-consistent with spin–orbit coupling, any gap is still under 0.05 eV."]}, "run_times": {"this_property": ["HSE06 single point with band energies (8 atoms, 64 k-points, bands at 2 k-points): 37 s on 16 vCPUs (AMD EPYC).", "HSE06+SOC single point with band energies (8 atoms, 64 k-points, bands at 1 k-point): 1.9 min on 32 vCPUs (AMD EPYC).", "Together these used 72 vCPU-minutes."]}}